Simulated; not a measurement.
{"formula": "Hf3Cu2Zn9", "space_group": "Immm", "property": "optical response and colour of a metal", "method": {"name": "r²SCAN", "program": "dft", "known_error": "In our tests on 21 metals, its reflectance near 633 nm missed the measured one by 4 percentage points in the median, but by 19 to 28 in copper, TiN and AuAl₂, and in an earlier test by 38 in VN."}, "notes": ["The spectrum is that of independent particles, without local fields or spin–orbit coupling. The free electrons' damping isn't calculated, but taken as 0.1 eV. The transitions between bands are smeared by 0.1 eV, and their lifetimes, which would smooth peaks and dips, are left out.", "A reflectance is a flat surface's at normal incidence, and the colour is that of its mirror reflection in daylight. They and ε are means over polarisations. The film is free-standing and has that mean ε, and the sunlight is AM1.5G. The sphere is far smaller than the wavelength, and a value for a range is a mean over photon energy.", "The lowest plasmon is taken as the first energy at which ε₁ rises through zero with an ε₂ under 2, or under 5 if that zero is sharp. The strongest peak of energy loss can lie far higher. Over 8 eV ε₁ often grazes zero, so the plasmon can be many eV wide, and another zero could have counted. Its energy hasn't been tested against measurement."], "structure": {"cell": {"a": 4.142, "b": 8.855, "c": 11.553}, "sites": [["Hf", "2a", 0, 0, 0], ["Hf", "4i", 0, 0, 0.2885], ["Cu", "4h", 0, 0.1569, 0.5], ["Zn", "2d", 0.5, 0, 0.5], ["Zn", "8l", 0, 0.2814, 0.14], ["Zn", "8l", 0, 0.3635, 0.3549]], "relaxed_in": "r²SCAN", "starting_structure": "a calculated one from the Alexandria database"}, "values": {"unscreened_plasma_energy_of_free_electrons_eV": 3.79, "least_unscreened_plasma_energy_over_polarisations_eV": 3.28, "polarisation_of_plasmon_and_onset": "along a", "lowest_plasmon_eV": 14.3, "interband_onset_eV": null, "reflectance_percent": {"450 nm": 45, "550 nm": 49, "633 nm": 56, "650 nm": 56}, "permittivity_at_633_nm": {"ε1": -4.4, "ε2": 16}, "interband_ε2": {"0.5 eV": 87, "0.75 eV": 49, "1 eV": 36, "1.25 eV": 31, "1.5 eV": 22, "2 eV": 15, "3 eV": 11, "5 eV": 11}, "plasmonic_quality_−ε1/ε2_at_633_nm": 0.28, "colour_CIELAB": {"L*": 76, "a*": 3, "b*": 5, "C*": 6}, "sunlight_absorbed_by_an_opaque_piece_percent": 40, "daylight_through_a_10_nm_film_percent": 32, "width_of_hyperbolic_range_eV": 0.0, "absorption_of_a_small_sphere_in_water_um2_per_um3": {"400 to 700 nm": 19, "700 to 1350 nm": 5.3}, "mean_interband_ε2_from_800_to_2500_nm": 41}, "ground_state": {"method": "r²SCAN", "program": "dft", "energy_above_hull_meV_per_atom": 30, "magnetic_order": "none"}, "notes_on_the_results": {"notes": ["The free electrons' plasma energy is 3.79 eV (4.0 along a, 3.3 along b and 4.0 along c). The plasmon is given for light polarised along a, where the crystal conducts best. That polarisation's ε₁ first rises through zero at 2.13 eV, but with an ε₂ of 12 that is too damped to count as a plasmon. The lowest zero that is sharp, or has little loss, is the plasmon at 14.30 eV.", "For light polarised along a, the ε₂ of the transitions between bands is already over 1 at 0.3 eV, the lowest energy that is looked at, so no onset is given. A clear window, in which it stays under 1 just above the plasmon, is looked for only where the plasmon lies under 5 eV.", "At 633 nm, depending on the polarisation, it reflects 51% along a, 60% along b and 56% along c, a contrast of 10 points by the unrounded values.", "The absorption of a small sphere of it in water has no strong, clear peak between 0.5 and 5 eV, but rises to 47 μm² per μm³ by 5 eV. The sphere's plasmon needs ε₁ near −3.5 and a small ε₂.", "From 3.49 eV to 4.59 eV, ε₁ is negative for one polarisation and positive for another, and that is the widest of several such stretches. But to count as hyperbolic it has to be larger in size than ε₂ in both, and no such range is 0.05 eV wide. Within that stretch it comes nearest at 4.04 eV, where ε is 2.7 + 15i along a, −1.2 + 10i along b and 1.2 + 13i along c."]}, "run_times": {"this_property": ["r²SCAN single point with independent-particle optics (14 atoms, 288 k-points, 144-point k-mesh for the optics, 193 bands, k·p interpolation between the k-points): 2.3 min on 4 vCPUs (Intel Xeon)."]}}